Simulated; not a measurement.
{"formula": "Ca2Pt3CuAs4", "space_group": "P-4m2", "property": "plasma frequency and Fermi velocity", "method": {"name": "r²SCAN", "program": "The DFT code and BoltzTraP2 26.3.1", "known_error": "In our tests on 28 metals, its plasma frequencies missed the measured ones by 13% in the median and were mostly too high, most of all in the magnets Fe and FeSn, at 1.7 and 2.6 times the measured."}, "notes": ["BoltzTraP2 interpolated the bands from 276 irreducible k-points. The sums over the Fermi surface are at 300 K, without spin–orbit coupling. The plasma frequency is Drude's, unscreened. All electrons are taken to have one mean free path λ, which isn't calculated. Correlations that make electrons heavier are left out."], "values": {"plasma_frequency_eV": 4.07, "rms_fermi_velocity_1e5_m_per_s": 6.95, "resistivity_times_mean_free_path_1e-16_ohm_m2": 21.4, "lowest_plasma_frequency_eV": 3.03, "highest_plasma_frequency_eV": 4.5, "resistivity_times_mean_free_path_along_best_axis_1e-16_ohm_m2": 17.4, "resistivity_times_mean_free_path_along_worst_axis_1e-16_ohm_m2": 40.1}, "structure": {"cell": {"a": 4.312, "c": 10.18}, "sites": [["Ca", "2g", 0, 0.5, 0.2437], ["Pt", "1a", 0, 0, 0], ["Pt", "2g", 0, 0.5, 0.6261], ["Cu", "1b", 0.5, 0.5, 0], ["As", "1c", 0.5, 0.5, 0.5], ["As", "1d", 0, 0, 0.5], ["As", "2g", 0, 0.5, 0.8667]], "relaxed_in": "r²SCAN", "starting_structure": "a calculated one from the Alexandria database"}, "ground_state": {"method": "r²SCAN", "program": "dft", "energy_above_hull_meV_per_atom": 119, "magnetic_order": "none"}, "notes_on_the_results": {"notes": ["The plasma frequency is 4.50 eV in the ab plane and 3.03 along c, with a root mean square of 4.07. On their own k-mesh, these sums have 0.25 states per eV and atom at the Fermi level.", "The resistivity times λ is 17.4 × 10⁻¹⁶ Ω m² in the ab plane and 40.1 along c, with a harmonic mean of 21.4."]}, "run_times": {"this_property": ["r²SCAN single point with band energies (10 atoms, 256 k-points, bands at 50 k-points): 25 s on 4 vCPUs (AMD EPYC).", "r²SCAN single point with band energies, 4 runs (10 atoms, 256 k-points): from 18 s (bands at 126 k-points) to 37 s (bands at 320 k-points) on 16 vCPUs, summing to 1.9 min.", "BoltzTraP2, band interpolation and Boltzmann transport, 3 runs (10 atoms, 5 bands): from 6 s (50 irreducible k-points) to 7 s (276 irreducible k-points) on 4 vCPUs (AMD EPYC), summing to 20 s.", "Together these used 33 vCPU-minutes."]}}